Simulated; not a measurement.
{"formula": "NaBaH", "space_group": "P4/nmm", "property": "band gap", "method": {"name": "HSE06, without phonons or spin–orbit coupling", "program": "dft", "known_error": "In our tests HSE06 closed several narrow gaps, of up to 0.3 eV, and an optical one of 0.75 eV. A zero can also be false where the real crystal has a lower symmetry."}, "values": {"band_gap_eV": 0.0}, "structure": {"origin_choice": 2, "cell": {"a": 4.486, "c": 10.165}, "sites": [["Na", "2c", 0.25, 0.25, 0.4181], ["Ba", "2c", 0.25, 0.25, 0.8631], ["H", "2a", 0.75, 0.25, 0]], "relaxed_in": "r²SCAN+rVV10", "starting_structure": "a calculated one, made by putting other elements into a structure from the Materials Project or the Crystallography Open Database and relaxing it with the learned potential PET-OMat"}, "ground_state": {"method": "r²SCAN+rVV10", "program": "dft", "energy_above_hull_meV_per_atom": 5, "band_gap_eV": 0.0, "magnetic_order": "none"}, "notes_on_the_results": {"notes": ["The valence and conduction bands overlap, by at least 0.44 eV.", "The remaining notes are on the crystal's structure and ground state.", "The crystal's relaxation began in space group C2/m with 6 atoms in the primitive cell, and ended within 0.03 Å of the higher symmetry of space group P4/nmm."]}, "run_times": {"this_property": ["HSE06 single point with band energies (6 atoms, 72 k-points, bands at 7 k-points): 14 s on 16 vCPUs (Intel Xeon)."]}}